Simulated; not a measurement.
{"formula": "Ba2ScInO6", "space_group": "Fm-3m", "property": "electric field gradients and quadrupole couplings", "method": {"name": "r²SCAN", "program": "dft", "known_error": "In our tests on 74 crystals, none a known magnet or with a U, 83 quadrupole couplings lay typically 10% from the measured ones, but small ones can be far off, and in four salts with nearly degenerate d orbitals Fe's Mössbauer splittings were mostly 1.6 to 3 times too large."}, "notes": ["The gradients are for atoms at rest. Vzz is the tensor's principal value of largest size. A coupling is the size of eQVzz/h, for the isotope's tabulated quadrupole moment Q (Stone, IAEA, INDC(NDS)-0833, 2021).", "Spin–orbit coupling is left out, which can move the gradients at and beside In. In our tests it moved some heavy elements' by next to nothing, and Bi's in Bi₂Se₃ by over half.", "The gradients are those of the magnetic state, whose order, uneven filling of the orbitals or slight distortion can give a site a gradient or an asymmetry that the structure's symmetry forbids. Where it makes a site's atoms differ, the largest is given. An NQR line leaves out the hyperfine field of that order, which would split it.", "The remaining notes are on the crystal's structure and ground state.", "r²SCAN can give a metal moments that are too large, or that the real one lacks, and can choose the wrong order."], "caution": "Some of these results are doubtful; see the notes after them.", "structure": {"cell": {"a": 8.411}, "sites": [["Ba", "8c", 0.25, 0.25, 0.25], ["Sc", "4a", 0, 0, 0], ["In", "4b", 0.5, 0.5, 0.5], ["O", "24e", 0.2466, 0, 0]], "relaxed_in": "r²SCAN", "starting_structure": "a calculated one from the Alexandria database"}, "values": {"sites": {"Ba": {"Vzz_1e21_V_per_m2": 0.0}, "Sc": {"Vzz_1e21_V_per_m2": 0.0}, "In": {"Vzz_1e21_V_per_m2": 0.0}, "O": {"Vzz_1e21_V_per_m2": 2.23, "asymmetry": 0.0, "Vzz_axis": "along ⟨100⟩ (along its bonds to In and Sc)", "isotope": "17O", "quadrupole_coupling_size_MHz": 1.38, "highest_NQR_line_MHz": 0.414}}}, "ground_state": {"method": "r²SCAN", "program": "dft", "energy_above_hull_meV_per_atom": 118, "magnetic_order": "ferromagnetic"}, "notes_on_the_results": {"notes": ["At O, a coarser mesh of k-points changes the gradient by 5%.", "Among the atoms of O, Vzz lies along 3 different directions.", "By Löwdin's projections, O's p orbital along the axis of Vzz holds 1.59 electrons, and the two across it 1.65 each on average. These counts move charge from anions to cations, so they compare only between sites with like neighbours, and to about 0.03 electron. In our tests an imbalance of under 0.2 electron followed the gradient poorly.", "The remaining notes are on the crystal's structure and ground state.", "The crystal's carriers and moments are those of holes in its anions' p bands. A functional without exact exchange spreads such holes too far, and so can a hybrid on the same symmetric structure. A real crystal would probably trap them, on single anions or in bonds between two, and not be a magnetic metal."]}, "run_times": {"this_property": ["r²SCAN single point with electric field gradients, 2 runs (10 atoms, spin-polarised): 15 s (11×11×11 k-mesh) and 21 s (14×14×14 k-mesh) on 16 vCPUs (AMD EPYC).", "r²SCAN single point (10 atoms, 864 k-points, spin-polarised): 38 s on 4 vCPUs (AMD EPYC).", "Together these used 12 vCPU-minutes."]}}